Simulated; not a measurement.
{"formula": "Ba2Ge", "space_group": "Pnma", "property": "point defect", "of": {"defect": "C on Ge's site"}, "method": {"name": "HSE06 supercell at one k-point, with the atoms held where r²SCAN left them after a search in PBEsol, and corrected for its size", "program": "VASP 6.6.1, with our DFT code for the band gap and the permittivities, our DFT code for the step to the valence-band top, and pydefect 0.10.1 for the correction", "known_error": "This sort of defect wasn't checked systematically, but donors' levels deeper than 0.1 eV were 0.3 eV from measured ones on average, and anion vacancies' 0.5 eV. Any check of this hybrid's levels against measurement, here or in the notes, used r²SCAN's step from the supercell's highest filled level to the valence-band top. None was repeated with the hybrid's own step, which is used here. That step is calculated in our DFT code, and is taken to be the same in VASP."}, "notes": ["Charges from +4 to −2 were calculated, in a supercell of 48 atoms whose images lie 13.2 Å apart. There, at one mean-value k-point, away from Γ, VASP relaxed 25 defect structures with PBEsol, and then, with r²SCAN, the best at each charge that the defect held. A relaxation stops, often at its first step in the second functional, once it is predicted to gain under 4 meV more in the first or 8 meV in the second, and that gain is counted. One that runs out of steps may have up to 50 meV left. The size correction (after Kumagai and Oba) uses a static permittivity of 25 to 38 by axis, from our DFT code's perturbation theory with r²SCAN. That functional gives this crystal a direct gap of only 0.19 eV, so the permittivity is a rough one, from a coarse k-mesh that avoids the points of high symmetry."], "caution": "Some of these results are doubtful; see the notes after them.", "structure": {"cell": {"a": 8.485, "b": 5.443, "c": 10.143}, "sites": [["Ba", "4c", 0.0173, 0.25, 0.1716], ["Ba", "4c", 0.1466, 0.25, 0.5846], ["Ge", "4c", 0.2491, 0.25, 0.9017]], "relaxed_in": "r²SCAN", "starting_structure": "a measured one from the Crystallography Open Database"}, "values": {"host_band_gap_eV": 0.31, "stable_charges": [1, 0], "transition_levels": [{"charges": "+1/0", "above_valence_band_eV": null, "below_conduction_band_eV": null}]}, "ground_state": {"method": "r²SCAN", "program": "our DFT code", "energy_above_hull_meV_per_atom": 0, "magnetic_order": "none"}, "notes_on_the_results": {"notes": ["VASP then ran HSE06 on four of the defect's structures and on the perfect cell, with the atoms held. Those are the states that were stable in r²SCAN or might become so, and the hybrid hasn't tested any other charge. The valence-band top is the perfect cell's highest level, moved by HSE06's own step from its k-point to the true top, and the gap of 0.3 eV is HSE06's by our DFT code. The step from the perfect cell's highest filled level to the valence-band top is 0.38 eV, by two HSE06 runs in our DFT code on r²SCAN's structures: the perfect supercell at its one k-point, and the crystal's own cell on a k-mesh. Having only one k-point shifts that level, usually downwards through the exact exchange, and counting the step from it cancels that error.", "A carrier that is widely spread in r²SCAN isn't shown to be localised in the hybrid. In so small a cell its exchange with itself and the size correction then make its level too deep, so that isn't settled.", "As the Fermi level rises through the gap, the defect's charge goes from +1 to 0. (+1/0) isn't settled, and came out 0.29 eV above the valence-band top and 0.02 eV below the conduction-band bottom. No negative state was found to be stable in the gap.", "Counting from the valence-band top, the study from r²SCAN's energies, in the same gap, has (+2/+1) at 0.03 eV; (+1/0) not settled.", "At a charge of 0, it has 1 Ge at 1.96 Å and 2 Ba at 2.77 to 3.21 Å, where Ge had 7 Ba at 3.33 to 3.61 Å (of which 5 Ba are now 5.72 to 5.96 Å away), and lies 3.8 Å off the site. At a charge of +1, with one unpaired electron and 48% of the atoms' spin on one C, it has 1 Ge at 1.95 Å and 2 Ba at 2.85 to 3.19 Å, where Ge had 7 Ba at 3.33 to 3.61 Å (of which 5 Ba are now 5.74 to 5.97 Å away), and lies 3.8 Å off the site.", "At a charge of 0 and +1 it has moved so far that it is really an interstitial beside a vacancy. An electron that might trap itself beside it wasn't sought. Only the nearest neighbours are listed, so longer bonds may be left out.", "The remaining notes are on the crystal's structure and ground state.", "In r²SCAN, a gap as narrow as this crystal's is often half the real one, or less."]}, "run_times": {"this_property": ["Our DFT code, r²SCAN single point, 2 runs (12 atoms): 12 s (24 k-points) and 19 s (90 k-points) on 4 vCPUs (AMD EPYC).", "Our DFT code, HSE06 single point with band energies, 2 runs (12 atoms, 32 k-points): 1.9 min (bands at 2 k-points) and 2.0 min (bands at 4 k-points) on 32 vCPUs (AMD EPYC).", "Our DFT code, r²SCAN single point with band energies (12 atoms, 54 k-points, bands at 4 k-points): 17 s on 4 vCPUs (AMD EPYC).", "Our DFT code, r²SCAN DFPT permittivity and Born charges with their ground state (12 atoms, 24 k-points): 3.1 min on 16 vCPUs (AMD EPYC).", "Our DFT code, r²SCAN DFPT Γ-point phonons with their ground state (12 atoms, 24 k-points): 9.8 min on 16 vCPUs (AMD EPYC).", "pydefect, finite-size charge corrections, 28 runs: 2 to 3 s each on 4 vCPUs (AMD EPYC), summing to 60 s.", "Our DFT code, HSE06 single point of the perfect supercell for the step to the valence-band top (48 atoms, 1 k-point): 35 s on 16 vCPUs (Intel Xeon).", "Our DFT code, HSE06 single point with band edges for the step to the valence-band top (12 atoms, 45 k-points): 29 s on 16 vCPUs (Intel Xeon).", "Its runs, timed or not, include those on the perfect crystal, and the semilocal search for the defect's structures."]}}